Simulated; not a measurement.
{"material": "Si₀.₅₃₁₂₅Ge₀.₄₃₇₅Sn₀.₀₃₁₂₅/Ge₀.₉₆₈₇₅Sn₀.₀₃₁₂₅ on Ge(001)", "family": "junctions of silicon, germanium and tin", "design": {"substrate": "Ge", "face": "001", "first": "Si0.53125Ge0.4375Sn0.03125", "second": "Ge0.96875Sn0.03125"}, "junction": "Si₀.₅₃₁₂₅Ge₀.₄₃₇₅Sn₀.₀₃₁₂₅/Ge₀.₉₆₈₇₅Sn₀.₀₃₁₂₅ on Ge(001)", "substrate": "Ge", "face": "001", "method": "VASP. Each layer is strained to the substrate's lattice and relaxed in r²SCAN+rVV10. Its band edges are HSE06's, plus the shift that spin–orbit coupling gives the valence edge in r²SCAN. A superlattice of the two, relaxed in r²SCAN, lines them up. An alloy's conduction edge is the centre of its lowest unfolded valley. Its valence edge comes from the centre of its cell's three top levels, split again by the standard three-band formula, with its parents' calculated splitting under this strain and the cell's own strength of spin–orbit coupling.", "check_against_measurements": {"summary": "Against 19 measured junctions on (001), the barrier for holes missed by 0.10 eV on average, which passed narrowly. Most were measured by only one laboratory each, 17 have pure silicon as one side, and only three differ in tin, by up to 10%. The four barriers for electrons all join silicon to alloys with at most 35% germanium, so those in germanium-rich or tin alloys are unchecked, as are junctions of germanium with its tin alloys, the (110) face and the gaps.", "properties": {"barrier for holes": {"bar": "met", "least_change_taken_as_resolved": "0.2 eV"}, "barrier for electrons": {"bar": "missed, with only four measured junctions against the six needed, though those were 0.05 eV off on average", "least_change_taken_as_resolved": "0.2 eV"}}}, "limits": "The atoms are at rest and the interfaces abrupt. Each layer is taken as coherent and uniform, whether or not it could be grown so. This method's gaps are mostly too small, by up to about 0.3 eV in cubic III–V compounds, 0.5 in cubic II–VI ones and 0.9 in ZnO, so it can close a narrow gap that is really open. Against the centre of the top levels in cells of 256 atoms, in r²SCAN without spin–orbit coupling, an alloy's valence edge was mostly within 0.04 eV, but up to 0.12 too low in alloys of very unlike anions, whose highest, partly localised level lay up to 0.18 above it. The small cell also mixes the valleys, so the conduction edge can lie 0.3 eV above the cell's lowest level, and is then uncertain by about 0.1.", "definition": "A barrier is the step in energy that a carrier meets in passing from the first layer into the second, as the mean of the superlattice's two interfaces. For electrons it is the second layer's conduction edge less the first's, and for holes the first layer's valence edge less the second's.", "barriers_eV": {"HSE06": {"electrons": 0.289, "holes": -0.283}, "HSE06 with spin–orbit coupling": {"electrons": 0.289, "holes": -0.36}}, "alignment_as_calculated": "of type II, with electrons in the first layer and holes in the second, whose edges lie 0.32 eV apart", "first_layer": {"material": "Si0.53125Ge0.4375Sn0.03125", "cell": "one special quasirandom structure of 32 atoms", "unstrained_a_by_Vegards_law_A": 5.562, "mean_strain_in_plane_percent": 1.58, "strain_along_growth_axis_percent": -1.41, "mean_tensile_stress_in_plane_GPa": 2.7, "mean_bond_lengths_A": {"Ge–Ge": 2.458, "Ge–Sn": 2.579, "Si–Ge": 2.419, "Si–Si": 2.379, "Si–Sn": 2.538}, "band_gap_eV": {"HSE06": 0.709, "HSE06 with spin–orbit coupling": 0.684}, "HSE06_valleys_above_conduction_edge_eV": {"Δ": [0.32, 0.32, 0.0], "X": [0.42, 0.41, 0.13], "L": [0.5, 0.5, 0.5, 0.49], "Γ": [1.39]}, "splitting_of_top_two_valence_bands_from_its_parents_under_this_strain_eV": 0.169, "small_cells_own_highest_level_above_the_valence_edge_eV": -0.021, "structure_before_relaxing": {"cell_A": [[7.99, 0.0, 0.0], [0.0, 7.99, 0.0], [0.0, 0.0, 10.961]], "symbols": ["Ge", "Ge", "Si", "Ge", "Si", "Si", "Ge", "Ge", "Ge", "Si", "Ge", "Ge", "Si", "Ge", "Sn", "Ge", "Ge", "Si", "Si", "Si", "Si", "Ge", "Si", "Si", "Ge", "Ge", "Si", "Si", "Si", "Si", "Si", "Si"], "positions_A": [[0.0, 0.0, 0.685], [1.998, 0.0, 2.055], [1.998, 1.998, 3.425], [0.0, 1.998, 4.795], [0.0, 0.0, 6.166], [1.998, 0.0, 7.536], [1.998, 1.998, 8.906], [0.0, 1.998, 10.276], [0.0, 3.995, 0.685], [1.998, 3.995, 2.055], [1.998, 5.993, 3.425], [0.0, 5.993, 4.795], [0.0, 3.995, 6.166], [1.998, 3.995, 7.536], [1.998, 5.993, 8.906], [0.0, 5.993, 10.276], [3.995, 0.0, 0.685], [5.993, 0.0, 2.055], [5.993, 1.998, 3.425], [3.995, 1.998, 4.795], [3.995, 0.0, 6.166], [5.993, 0.0, 7.536], [5.993, 1.998, 8.906], [3.995, 1.998, 10.276], [3.995, 3.995, 0.685], [5.993, 3.995, 2.055], [5.993, 5.993, 3.425], [3.995, 5.993, 4.795], [3.995, 3.995, 6.166], [5.993, 3.995, 7.536], [5.993, 5.993, 8.906], [3.995, 5.993, 10.276]]}, "structure_after_relaxing": {"cell_A": [[7.99, 0.0, 0.0], [0.0, 7.99, 0.0], [0.0, 0.0, 10.967]], "symbols": ["Ge", "Ge", "Si", "Ge", "Si", "Si", "Ge", "Ge", "Ge", "Si", "Ge", "Ge", "Si", "Ge", "Sn", "Ge", "Ge", "Si", "Si", "Si", "Si", "Ge", "Si", "Si", "Ge", "Ge", "Si", "Si", "Si", "Si", "Si", "Si"], "positions_A": [[-0.056, 0.018, 0.743], [2.016, 0.026, 2.076], [2.028, 2.027, 3.446], [-0.022, 2.0, 4.779], [0.003, 0.023, 6.164], [2.009, 0.089, 7.408], [2.03, 1.969, 8.882], [-0.032, 1.998, 10.254], [0.004, 3.975, 0.745], [2.016, 3.969, 2.077], [2.029, 5.962, 3.449], [-0.029, 5.994, 4.827], [-0.051, 3.976, 6.166], [2.009, 3.911, 7.41], [2.021, 6.021, 8.89], [-0.116, 5.989, 10.337], [4.058, 0.017, 0.684], [5.977, 0.015, 2.134], [5.961, 1.968, 3.452], [4.014, 2.0, 4.782], [3.99, 0.02, 6.114], [5.977, 0.005, 7.535], [5.964, 2.026, 8.886], [4.03, 1.997, 10.251], [3.996, 3.975, 0.686], [5.977, 3.978, 2.137], [5.963, 6.021, 3.456], [4.023, 5.994, 4.823], [4.046, 3.979, 6.116], [5.977, 3.989, 7.533], [5.963, 5.962, 8.896], [4.11, 5.989, 10.335]]}}, "second_layer": {"material": "Ge0.96875Sn0.03125", "cell": "one special quasirandom structure of 32 atoms", "unstrained_a_by_Vegards_law_A": 5.678, "mean_strain_in_plane_percent": -0.49, "strain_along_growth_axis_percent": 0.44, "mean_tensile_stress_in_plane_GPa": -0.8, "mean_bond_lengths_A": {"Ge–Ge": 2.447, "Ge–Sn": 2.568}, "band_gap_eV": {"HSE06": 0.716, "HSE06 with spin–orbit coupling": 0.614}, "HSE06_valleys_above_conduction_edge_eV": {"L": [0.0, 0.0, 0.0, 0.0], "Γ": [0.02], "Δ": [0.24, 0.24, 0.32], "X": [0.41, 0.41, 0.48]}, "splitting_of_top_two_valence_bands_from_its_parents_under_this_strain_eV": 0.046, "small_cells_own_highest_level_above_the_valence_edge_eV": 0.006, "structure_before_relaxing": {"cell_A": [[7.99, 0.0, 0.0], [0.0, 7.99, 0.0], [0.0, 0.0, 11.409]], "symbols": ["Ge", "Ge", "Ge", "Ge", "Ge", "Ge", "Ge", "Ge", "Ge", "Ge", "Ge", "Ge", "Ge", "Ge", "Ge", "Ge", "Ge", "Ge", "Ge", "Ge", "Ge", "Ge", "Ge", "Ge", "Ge", "Ge", "Ge", "Ge", "Ge", "Sn", "Ge", "Ge"], "positions_A": [[0.0, 0.0, 0.713], [1.998, 0.0, 2.139], [1.998, 1.998, 3.565], [0.0, 1.998, 4.991], [0.0, 0.0, 6.418], [1.998, 0.0, 7.844], [1.998, 1.998, 9.27], [0.0, 1.998, 10.696], [0.0, 3.995, 0.713], [1.998, 3.995, 2.139], [1.998, 5.993, 3.565], [0.0, 5.993, 4.991], [0.0, 3.995, 6.418], [1.998, 3.995, 7.844], [1.998, 5.993, 9.27], [0.0, 5.993, 10.696], [3.995, 0.0, 0.713], [5.993, 0.0, 2.139], [5.993, 1.998, 3.565], [3.995, 1.998, 4.991], [3.995, 0.0, 6.418], [5.993, 0.0, 7.844], [5.993, 1.998, 9.27], [3.995, 1.998, 10.696], [3.995, 3.995, 0.713], [5.993, 3.995, 2.139], [5.993, 5.993, 3.565], [3.995, 5.993, 4.991], [3.995, 3.995, 6.418], [5.993, 3.995, 7.844], [5.993, 5.993, 9.27], [3.995, 5.993, 10.696]]}, "structure_after_relaxing": {"cell_A": [[7.99, 0.0, 0.0], [0.0, 7.99, 0.0], [0.0, 0.0, 11.406]], "symbols": ["Ge", "Ge", "Ge", "Ge", "Ge", "Ge", "Ge", "Ge", "Ge", "Ge", "Ge", "Ge", "Ge", "Ge", "Ge", "Ge", "Ge", "Ge", "Ge", "Ge", "Ge", "Ge", "Ge", "Ge", "Ge", "Ge", "Ge", "Ge", "Ge", "Sn", "Ge", "Ge"], "positions_A": [[0.017, 0.0, 0.736], [1.998, -0.0, 2.139], [1.998, 1.981, 3.542], [0.016, 1.981, 4.967], [0.001, 0.0, 6.42], [1.998, 0.0, 7.842], [1.998, 1.997, 9.264], [0.016, 1.981, 10.717], [0.0, 3.995, 0.714], [1.998, 3.995, 2.138], [1.998, 6.009, 3.542], [0.016, 6.009, 4.967], [0.085, 3.995, 6.338], [1.998, 3.995, 7.833], [1.998, 5.993, 9.264], [0.016, 6.009, 10.717], [3.978, -0.0, 0.735], [5.993, 0.0, 2.139], [5.993, 1.997, 3.564], [3.979, 1.981, 4.967], [3.995, 0.0, 6.42], [5.993, -0.0, 7.851], [5.993, 1.913, 9.345], [3.979, 1.981, 10.717], [3.995, 3.995, 0.714], [5.993, 3.995, 2.139], [5.993, 5.993, 3.564], [3.979, 6.009, 4.967], [3.911, 3.995, 6.338], [5.993, 3.995, 7.842], [5.993, 6.077, 9.345], [3.979, 6.009, 10.717]]}}, "superlattice_before_relaxing": {"cell_A": [[7.99, 0.0, 0.0], [0.0, 7.99, 0.0], [0.0, 0.0, 33.56]], "symbols": ["Ge", "Ge", "Si", "Ge", "Si", "Si", "Ge", "Ge", "Ge", "Si", "Ge", "Ge", "Si", "Ge", "Sn", "Ge", "Ge", "Si", "Si", "Si", "Si", "Ge", "Si", "Si", "Ge", "Ge", "Si", "Si", "Si", "Si", "Si", "Si", "Ge", "Ge", "Si", "Ge", "Ge", "Si", "Ge", "Ge", "Ge", "Si", "Si", "Si", "Ge", "Ge", "Si", "Si", "Ge", "Ge", "Ge", "Ge", "Ge", "Ge", "Ge", "Ge", "Ge", "Ge", "Ge", "Ge", "Ge", "Ge", "Ge", "Ge", "Ge", "Ge", "Ge", "Ge", "Ge", "Ge", "Ge", "Ge", "Ge", "Ge", "Ge", "Ge", "Ge", "Sn", "Ge", "Ge", "Ge", "Ge", "Ge", "Ge", "Ge", "Ge", "Ge", "Ge", "Ge", "Ge", "Ge", "Ge", "Ge", "Ge", "Ge", "Ge"], "positions_A": [[7.934, 0.018, 0.743], [2.016, 0.026, 2.076], [2.028, 2.027, 3.446], [7.968, 2.0, 4.779], [0.003, 0.023, 6.164], [2.009, 0.089, 7.408], [2.03, 1.969, 8.882], [7.958, 1.998, 10.254], [0.004, 3.975, 0.745], [2.016, 3.969, 2.077], [2.029, 5.962, 3.449], [7.962, 5.994, 4.827], [7.939, 3.976, 6.166], [2.009, 3.911, 7.41], [2.021, 6.021, 8.89], [7.874, 5.989, 10.337], [4.058, 0.017, 0.684], [5.977, 0.015, 2.134], [5.961, 1.968, 3.452], [4.014, 2.0, 4.782], [3.99, 0.02, 6.114], [5.977, 0.005, 7.535], [5.964, 2.026, 8.886], [4.03, 1.997, 10.251], [3.996, 3.975, 0.686], [5.977, 3.978, 2.137], [5.963, 6.021, 3.456], [4.023, 5.994, 4.823], [4.046, 3.979, 6.116], [5.977, 3.989, 7.533], [5.963, 5.962, 8.896], [4.11, 5.989, 10.335], [7.934, 0.018, 11.71], [2.016, 0.026, 13.043], [2.028, 2.027, 14.413], [7.968, 2.0, 15.746], [0.004, 3.975, 11.712], [2.016, 3.969, 13.044], [2.029, 5.962, 14.416], [7.962, 5.994, 15.794], [4.058, 0.017, 11.651], [5.977, 0.015, 13.101], [5.961, 1.968, 14.419], [4.014, 2.0, 15.749], [3.996, 3.975, 11.653], [5.977, 3.978, 13.104], [5.963, 6.021, 14.423], [4.023, 5.994, 15.79], [0.017, 0.0, 17.186], [1.998, 0.0, 18.589], [1.998, 1.981, 19.992], [0.016, 1.981, 21.418], [0.001, 0.0, 22.87], [1.998, 0.0, 24.292], [1.998, 1.997, 25.715], [0.016, 1.981, 27.167], [0.0, 3.995, 17.164], [1.998, 3.995, 18.589], [1.998, 6.009, 19.992], [0.016, 6.009, 21.418], [0.085, 3.995, 22.789], [1.998, 3.995, 24.284], [1.998, 5.993, 25.715], [0.016, 6.009, 27.167], [3.978, 0.0, 17.186], [5.993, 0.0, 18.589], [5.993, 1.997, 20.014], [3.979, 1.981, 21.418], [3.995, 0.0, 22.87], [5.993, 7.99, 24.301], [5.993, 1.913, 25.796], [3.979, 1.981, 27.167], [3.995, 3.995, 17.164], [5.993, 3.995, 18.589], [5.993, 5.993, 20.014], [3.979, 6.009, 21.418], [3.911, 3.995, 22.789], [5.993, 3.995, 24.292], [5.993, 6.077, 25.796], [3.979, 6.009, 27.167], [0.017, 0.0, 28.592], [1.998, 0.0, 29.996], [1.998, 1.981, 31.399], [0.016, 1.981, 32.824], [0.0, 3.995, 28.571], [1.998, 3.995, 29.995], [1.998, 6.009, 31.399], [0.016, 6.009, 32.824], [3.978, 0.0, 28.592], [5.993, 0.0, 29.996], [5.993, 1.997, 31.421], [3.979, 1.981, 32.824], [3.995, 3.995, 28.571], [5.993, 3.995, 29.996], [5.993, 5.993, 31.421], [3.979, 6.009, 32.824]]}, "superlattice_after_relaxing": {"cell_A": [[7.99, 0.0, 0.0], [0.0, 7.99, 0.0], [0.0, 0.0, 33.56]], "symbols": ["Ge", "Ge", "Si", "Ge", "Si", "Si", "Ge", "Ge", "Ge", "Si", "Ge", "Ge", "Si", "Ge", "Sn", "Ge", "Ge", "Si", "Si", "Si", "Si", "Ge", "Si", "Si", "Ge", "Ge", "Si", "Si", "Si", "Si", "Si", "Si", "Ge", "Ge", "Si", "Ge", "Ge", "Si", "Ge", "Ge", "Ge", "Si", "Si", "Si", "Ge", "Ge", "Si", "Si", "Ge", "Ge", "Ge", "Ge", "Ge", "Ge", "Ge", "Ge", "Ge", "Ge", "Ge", "Ge", "Ge", "Ge", "Ge", "Ge", "Ge", "Ge", "Ge", "Ge", "Ge", "Ge", "Ge", "Ge", "Ge", "Ge", "Ge", "Ge", "Ge", "Sn", "Ge", "Ge", "Ge", "Ge", "Ge", "Ge", "Ge", "Ge", "Ge", "Ge", "Ge", "Ge", "Ge", "Ge", "Ge", "Ge", "Ge", "Ge"], "positions_A": [[7.962, 0.001, 0.712], [2.005, 0.028, 2.098], [2.02, 2.029, 3.457], [7.955, 2.0, 4.771], [-0.003, 0.027, 6.162], [2.011, 0.092, 7.397], [2.031, 1.968, 8.874], [7.957, 1.997, 10.248], [0.021, 3.994, 0.72], [2.004, 3.97, 2.093], [2.022, 5.962, 3.462], [7.955, 5.996, 4.834], [7.932, 3.975, 6.164], [2.011, 3.91, 7.4], [2.023, 6.023, 8.885], [7.871, 5.989, 10.337], [4.021, 0.001, 0.692], [5.982, -0.007, 2.091], [5.964, 1.968, 3.404], [4.025, 2.0, 4.762], [3.995, 0.024, 6.104], [5.975, 0.006, 7.534], [5.963, 2.027, 8.882], [4.031, 1.997, 10.244], [3.971, 3.995, 0.701], [5.982, 4.006, 2.107], [5.967, 6.026, 3.451], [4.027, 5.996, 4.818], [4.053, 3.977, 6.105], [5.976, 3.989, 7.532], [5.962, 5.962, 8.893], [4.114, 5.99, 10.333], [7.928, 0.021, 11.713], [2.02, 0.026, 13.029], [2.035, 2.021, 14.403], [8.001, 2.001, 15.756], [0.004, 3.97, 11.711], [2.02, 3.966, 13.038], [2.034, 5.965, 14.402], [7.964, 5.988, 15.766], [4.066, 0.022, 11.648], [5.975, 0.023, 13.118], [5.961, 1.976, 14.457], [3.99, 2.001, 15.769], [3.998, 3.971, 11.646], [5.975, 3.968, 13.104], [5.96, 6.011, 14.416], [4.023, 5.989, 15.777], [-0.001, 0.002, 17.169], [2.009, -0.004, 18.545], [2.005, 1.972, 19.971], [0.023, 1.976, 21.407], [0.002, -0.001, 22.868], [1.997, -0.001, 24.295], [1.997, 1.996, 25.719], [0.02, 1.978, 27.178], [-0.004, 3.992, 17.188], [2.009, 3.998, 18.582], [2.005, 6.017, 19.977], [0.019, 6.013, 21.406], [0.087, 3.995, 22.78], [1.996, 3.995, 24.284], [1.997, 5.994, 25.719], [0.021, 6.012, 27.178], [4.0, 0.001, 17.127], [5.985, 0.005, 18.581], [5.988, 1.993, 20.019], [3.975, 1.976, 21.419], [3.994, -0.001, 22.875], [5.994, 7.99, 24.306], [5.993, 1.911, 25.806], [3.975, 1.978, 27.179], [4.004, 3.993, 17.146], [5.985, 3.989, 18.599], [5.988, 5.997, 20.009], [3.978, 6.013, 21.417], [3.909, 3.995, 22.787], [5.994, 3.995, 24.295], [5.993, 6.079, 25.806], [3.974, 6.012, 27.179], [0.024, -0.001, 28.615], [1.994, 0.001, 30.046], [1.993, 2.002, 31.443], [-0.01, 2.003, 32.854], [0.004, 3.996, 28.575], [1.995, 3.994, 30.009], [1.993, 5.988, 31.438], [-0.0, 5.988, 32.858], [3.97, -0.001, 28.618], [5.994, -0.002, 30.009], [5.995, 2.006, 31.417], [4.003, 2.003, 32.839], [3.99, 3.996, 28.579], [5.995, 3.998, 29.992], [5.995, 5.984, 31.428], [3.992, 5.988, 32.842]]}, "run_times": ["r²SCAN+rVV10 relaxation of a strained layer in VASP, 2 runs (32 atoms): 1,020 to 2,131 s each on 16 vCPUs (Intel Xeon).", "r²SCAN and HSE06 levels of a strained layer in VASP, 2 runs (32 atoms): 1,653 to 4,254 s each on 16 vCPUs (AMD EPYC, Intel Xeon).", "r²SCAN levels of a strained layer, without and with spin–orbit coupling, in VASP, 2 runs (32 atoms): 444 to 918 s each on 16 vCPUs (AMD EPYC, Intel Xeon).", "r²SCAN relaxation of the superlattice in VASP (96 atoms): 1,158 s on 60 vCPUs (AMD EPYC)."]}